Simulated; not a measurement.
{"formula": "PtCu3Au2", "space_group": "Cmmm", "property": "plasma frequency and Fermi velocity", "method": {"name": "r²SCAN", "program": "The DFT code and BoltzTraP2 26.3.1", "known_error": "In our tests on 28 metals, its plasma frequencies missed the measured ones by 13% in the median and were mostly too high, most of all in the magnets Fe and FeSn, at 1.7 and 2.6 times the measured."}, "notes": ["BoltzTraP2 interpolated the bands from 3860 irreducible k-points. The sums over the Fermi surface are at 300 K, without spin–orbit coupling. The plasma frequency is Drude's, unscreened. All electrons are taken to have one mean free path λ, which isn't calculated. Correlations that make electrons heavier are left out."], "structure": {"cell": {"a": 4.003, "b": 12, "c": 7.054}, "sites": [["Pt", "4i", 0, 0.1677, 0], ["Cu", "4k", 0, 0, 0.244], ["Cu", "8n", 0, 0.3315, 0.2439], ["Au", "2b", 0.5, 0, 0], ["Au", "2c", 0.5, 0, 0.5], ["Au", "4j", 0, 0.1661, 0.5]], "relaxed_in": "r²SCAN", "starting_structure": "a calculated one from the Alexandria database"}, "values": {"plasma_frequency_eV": 6.55, "rms_fermi_velocity_1e5_m_per_s": 9.05, "resistivity_times_mean_free_path_1e-16_ohm_m2": 10.9, "lowest_plasma_frequency_eV": 6.24, "highest_plasma_frequency_eV": 6.88, "resistivity_times_mean_free_path_along_best_axis_1e-16_ohm_m2": 10.7, "resistivity_times_mean_free_path_along_worst_axis_1e-16_ohm_m2": 11.5}, "ground_state": {"method": "r²SCAN", "program": "dft", "energy_above_hull_meV_per_atom": 0, "magnetic_order": "none"}, "notes_on_the_results": {"notes": ["The plasma frequency is 6.88 eV along c, 6.51 along a and 6.24 along b, with a root mean square of 6.55. On their own k-mesh, these sums have 0.28 states per eV and atom at the Fermi level.", "The resistivity times λ is 10.7 × 10⁻¹⁶ Ω m² along c, 10.7 along a and 11.5 along b, with a harmonic mean of 10.9."]}, "run_times": {"this_property": ["r²SCAN single point with band energies, 14 runs (12 atoms, 300 k-points): from 15 s (bands at 88 k-points) to 40 s (bands at 551 k-points) on 16 vCPUs (AMD EPYC), summing to 6.3 min.", "BoltzTraP2, band interpolation and Boltzmann transport, 4 runs (12 atoms, 6 bands): from 14 s (88 irreducible k-points) to 23 s (1,428 irreducible k-points) on 4 vCPUs (Intel Xeon), summing to 72 s.", "BoltzTraP2, band interpolation and Boltzmann transport (12 atoms, 6 bands, 3,860 irreducible k-points): 54 s on 32 vCPUs (Intel Xeon).", "Together these used 2.2 vCPU-hours."]}}